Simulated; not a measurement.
{"material": "monolayer SnS₂ on Mo(111)", "family": "contacts to monolayer semiconductors", "design": {"channel": "SnS2", "contact": "Mo", "face": "(111)"}, "system": "monolayer SnS₂ on Mo(111)", "channel": "SnS₂", "contact": "Mo", "contact_structure": "bcc", "contact_face": "(111)", "method": "One unstrained sheet on a slab of the contact, relaxed in r²SCAN+rVV10 by our DFT code, with 0.1 eV of Gaussian smearing, from a structure that the learned potential PET-MAD had chosen and relaxed. The free sheet's HSE06 band edges, with spin–orbit shifts from r²SCAN in VASP, are placed by the electrostatic potential at the sheet's innermost atoms. The values are the cells' weighted mean.", "check_against_measurements": {"summary": "Against published spectra of 18 monolayers on clean conductors (such as those of Bruix et al.), hole barriers were 0.20 eV off (root mean square, and 0.64 at worst), and the change from one channel to another 0.13 eV off, while three monolayer transistors' electron barriers (Xing et al. and Liu et al.) were 0.16 to 0.63 eV under the calculated ones. The change from one contact to another is much less sure: in those spectra it was 0.23 eV off, no better than predicting no change (0.20), and in devices, mostly of thicker flakes that were calculated as one sheet, it was 0.34 eV off against 0.42, a gain that rests on one laboratory's series, with only 5 of 14 large calculated changes measured at half their size or more. One more measured contact gave no result, as its relaxation didn't settle. A later comparison, with one spectrum each of MoSSe, WSSe, PtTe₂, phosphorene, arsenene and PbI₂ (such as that of Sakano et al.), was worse: their hole barriers were 0.38 eV off (0.73 for phosphorene), and a change of channel 0.41 eV, against 0.73 for predicting none. Beyond those, only the dichalcogenides of Mo and W, PtSe₂, InSe and GaSe were compared. The other properties, the metallic compounds and most of the other contacts weren't.", "properties": {"electron barrier": {"bar": "missed, with an error of 0.23 eV in a change of contact in spectra, against 0.20 for predicting no change, though it met the bar in devices and, over all the spectra, for a change of channel", "least_change_taken_as_resolved": "0.45 eV"}, "hole barrier": {"bar": "missed, with an error of 0.23 eV in a change of contact in spectra, against 0.20 for predicting no change, though it met the bar in devices and, over all the spectra, for a change of channel", "least_change_taken_as_resolved": "0.45 eV"}}, "failed": {"a barrier's change between two contacts, against spectra": "an error in a change of 0.23 eV, against a bar of 0.40 and 0.20 for predicting no change, though it beat that against devices"}}, "limits": "This is an ideal, clean and static contact to an undoped sheet, unlike a metal that is evaporated straight onto one. The free sheet's edges are moved rigidly, which leaves out the contact's screening of the gap and the mixing of their states. Barriers read from transistors can be far lower. Only pure Fe, Co and Ni have spin, and no charge density wave is looked for, though a contact's free top layer can relax into one. The sheet can shift one thin slab's work function by up to about 0.3 eV.", "caution": "Some of these results are doubtful; see the notes after them.", "definitions": "The electron barrier is the sheet's conduction edge less the Fermi level, and the hole barrier the Fermi level less its valence edge. The spacing is between the two facing planes of atoms. The work of separation parts the two without letting either relax.", "free_sheet": {"structure": "1T", "lattice_A": [3.655, 3.655], "ionisation_energy_eV": 7.399, "electron_affinity_eV": 4.935}, "values": {"electron_barrier_eV": 0.922, "hole_barrier_eV": 1.542, "work_function_of_slab_underside_eV": 4.134, "vacuum_level_change_on_adding_sheet_eV": 1.794, "rigid_work_of_separation_J_per_m2": 8.101, "spacing_between_outer_planes_A": 0.935}, "cells": [{"contact_thickness": "9 planes", "contact_strains": [-0.0119, -0.0119], "area_A2": 150.42, "weight": 0.5, "values": {"electron_barrier_eV": 0.847, "hole_barrier_eV": 1.616, "work_function_of_slab_underside_eV": 4.102, "vacuum_level_change_on_adding_sheet_eV": 1.754, "rigid_work_of_separation_J_per_m2": 8.102, "spacing_between_outer_planes_A": 0.925}, "largest_force_eV_per_A": 0.027, "structure_from_learned_potential": {"cell_A": [[-3.655, 12.662, 0.0], [-9.138, -9.496, 0.0], [0.0, 0.0, 27.255]], "symbols": ["Sn", "S", "S", "Sn", "S", "S", "Sn", "S", "S", "Sn", "S", "S", "Sn", "S", "S", "Sn", "S", "S", "Sn", "S", "S", "Sn", "S", "S", "Sn", "S", "S", "Sn", "S", "S", "Sn", "S", "S", "Sn", "S", "S", "Sn", "S", "S", "Mo", "Mo", "Mo", "Mo", "Mo", "Mo", "Mo", "Mo", "Mo", "Mo", "Mo", "Mo", "Mo", "Mo", "Mo", "Mo", "Mo", "Mo", "Mo", "Mo", "Mo", "Mo", "Mo", "Mo", "Mo", "Mo", "Mo", "Mo", "Mo", "Mo", "Mo", "Mo", "Mo", "Mo", "Mo", "Mo", "Mo", "Mo", "Mo", "Mo", "Mo", "Mo", "Mo", "Mo", "Mo", "Mo", "Mo", "Mo", "Mo", "Mo", "Mo", "Mo", "Mo", "Mo", "Mo", "Mo", "Mo", "Mo", "Mo", "Mo", "Mo", "Mo", "Mo", "Mo", "Mo", "Mo", "Mo", "Mo", "Mo", "Mo", "Mo", "Mo", "Mo", "Mo", "Mo", "Mo", "Mo", "Mo", "Mo", "Mo", "Mo"], "positions_A": [[-11.628, 1.119, 18.081], [-11.614, 3.0, 20.055], [-10.671, 2.572, 15.136], [-13.434, 4.082, 18.66], [-13.467, 6.251, 20.049], [-11.96, 5.65, 15.347], [-15.273, 7.11, 18.444], [-15.258, 9.448, 19.502], [-12.434, 8.908, 14.97], [-9.824, 4.186, 18.687], [-9.782, 6.232, 20.255], [-8.084, 4.716, 15.349], [-11.545, 7.348, 18.753], [-11.686, 9.462, 20.174], [-9.187, 8.585, 15.342], [-13.269, 10.354, 18.169], [-13.472, 12.578, 19.434], [-12.084, 12.489, 14.731], [-7.949, 7.24, 18.761], [-7.92, 9.429, 20.101], [-6.126, 7.369, 15.019], [-9.843, 10.469, 18.746], [-9.851, 12.621, 20.14], [-8.472, 11.502, 14.75], [-11.415, 13.72, 18.411], [-11.615, 15.706, 20.026], [-9.58, 15.29, 14.744], [-4.453, 7.188, 18.149], [-4.283, 9.381, 19.455], [-2.451, 8.354, 16.278], [-6.32, 10.555, 18.435], [-6.118, 12.501, 20.114], [-4.793, 10.701, 14.733], [-7.957, 13.63, 18.731], [-7.887, 15.773, 20.141], [-5.715, 14.328, 14.744], [-9.722, 16.839, 18.703], [-9.701, 18.934, 20.142], [-6.884, 17.912, 14.733], [-2.443, 8.446, 14.043], [-5.737, 5.159, 14.162], [-1.049, 3.98, 14.168], [-8.459, 2.37, 14.19], [-4.263, 1.058, 13.909], [0.062, 0.253, 14.181], [-7.079, -2.266, 14.159], [-6.98, 9.451, 14.177], [-9.748, 6.324, 14.083], [-10.984, 1.347, 13.164], [-4.78, 7.767, 13.148], [-9.827, -2.738, 13.144], [-8.005, 4.636, 13.027], [-3.656, 3.516, 13.164], [-8.424, -7.02, 13.026], [-6.706, 0.361, 13.173], [-2.431, -0.705, 13.176], [-5.505, -3.976, 13.022], [-10.356, 3.869, 12.321], [-4.264, 10.2, 12.321], [-9.138, -0.352, 12.321], [-7.31, 7.034, 12.321], [-3.046, 5.979, 12.321], [-7.92, -4.572, 12.321], [-6.092, 2.814, 12.321], [-1.828, 1.759, 12.321], [-4.874, -1.407, 12.321], [-6.092, -6.331, 11.358], [-9.138, -9.496, 11.358], [-8.529, 2.11, 11.358], [-3.046, -3.166, 11.358], [-2.437, 8.441, 11.358], [-7.31, -2.11, 11.358], [-5.483, 5.276, 11.358], [-1.218, 4.221, 11.358], [-4.264, 1.055, 11.358], [-5.483, -3.869, 10.412], [-8.529, -7.034, 10.412], [-7.92, 4.572, 10.412], [-2.437, -0.703, 10.412], [-10.966, 1.407, 10.412], [-6.701, 0.352, 10.412], [-4.874, 7.738, 10.412], [-9.747, -2.814, 10.412], [-3.655, 3.517, 10.412], [-4.874, -1.407, 9.496], [-7.92, -4.572, 9.496], [-7.31, 7.034, 9.496], [-1.828, 1.759, 9.496], [-10.356, 3.869, 9.496], [-6.092, 2.814, 9.496], [-4.264, 10.2, 9.496], [-9.138, -0.352, 9.496], [-3.046, 5.979, 9.496], [-4.264, 1.055, 8.484], [-7.31, -2.11, 8.484], [-3.046, -3.166, 8.484], [-1.218, 4.221, 8.484], [-6.092, -6.331, 8.484], [-5.483, 5.276, 8.484], [0.0, 0.0, 8.484], [-8.529, 2.11, 8.484], [-2.437, 8.441, 8.484], [-3.655, 3.517, 7.719], [-6.701, 0.352, 7.719], [-2.437, -0.703, 7.719], [-9.747, -2.814, 7.719], [-5.483, -3.869, 7.719], [-4.874, 7.738, 7.719], [-8.529, -7.034, 7.719], [-7.92, 4.572, 7.719], [-10.966, 1.407, 7.719], [-3.046, 5.979, 7.0], [-6.092, 2.814, 7.0], [-1.828, 1.759, 7.0], [-9.138, -0.352, 7.0], [-4.874, -1.407, 7.0], [-4.264, 10.2, 7.0], [-7.92, -4.572, 7.0], [-7.31, 7.034, 7.0], [-10.356, 3.869, 7.0]]}, "structure_after_dft": {"cell_A": [[-3.655, 12.662, 0.0], [-9.138, -9.496, 0.0], [0.0, 0.0, 27.255]], "symbols": ["Sn", "S", "S", "Sn", "S", "S", "Sn", "S", "S", "Sn", "S", "S", "Sn", "S", "S", "Sn", "S", "S", "Sn", "S", "S", "Sn", "S", "S", "Sn", "S", "S", "Sn", "S", "S", "Sn", "S", "S", "Sn", "S", "S", "Sn", "S", "S", "Mo", "Mo", "Mo", "Mo", "Mo", "Mo", "Mo", "Mo", "Mo", "Mo", "Mo", "Mo", "Mo", "Mo", "Mo", "Mo", "Mo", "Mo", "Mo", "Mo", "Mo", "Mo", "Mo", "Mo", "Mo", "Mo", "Mo", "Mo", "Mo", "Mo", "Mo", "Mo", "Mo", "Mo", "Mo", "Mo", "Mo", "Mo", "Mo", "Mo", "Mo", "Mo", "Mo", "Mo", "Mo", "Mo", "Mo", "Mo", "Mo", "Mo", "Mo", "Mo", "Mo", "Mo", "Mo", "Mo", "Mo", "Mo", "Mo", "Mo", "Mo", "Mo", "Mo", "Mo", "Mo", "Mo", "Mo", "Mo", "Mo", "Mo", "Mo", "Mo", "Mo", "Mo", "Mo", "Mo", "Mo", "Mo", "Mo", "Mo", "Mo"], "positions_A": [[-11.675, 1.133, 18.105], [-11.676, 3.073, 19.972], [-10.66, 2.547, 15.258], [-13.329, 4.061, 18.307], [-13.435, 6.233, 19.704], [-11.96, 5.711, 15.409], [-15.145, 7.252, 18.109], [-15.165, 9.426, 19.474], [-12.563, 9.016, 15.252], [-9.878, 4.234, 18.573], [-9.77, 6.283, 20.122], [-8.093, 4.724, 15.406], [-11.462, 7.413, 18.549], [-11.598, 9.518, 19.999], [-9.185, 8.563, 15.41], [-13.263, 10.505, 18.14], [-13.47, 12.684, 19.48], [-12.132, 12.461, 14.732], [-7.945, 7.183, 18.548], [-7.959, 9.475, 19.717], [-6.018, 7.423, 15.251], [-9.906, 10.494, 18.359], [-9.799, 12.711, 19.642], [-8.499, 11.488, 14.806], [-11.588, 13.821, 18.155], [-11.573, 15.774, 19.8], [-9.566, 15.329, 14.805], [-4.354, 7.163, 18.111], [-4.357, 9.373, 19.413], [-2.445, 8.396, 16.295], [-6.265, 10.421, 18.062], [-6.178, 12.519, 19.553], [-4.713, 10.698, 14.723], [-7.966, 13.677, 18.118], [-7.831, 15.749, 19.632], [-5.703, 14.341, 14.805], [-9.74, 16.93, 18.386], [-9.7, 18.912, 19.987], [-6.899, 17.989, 14.73], [-2.439, 8.439, 14.031], [-5.772, 5.212, 14.312], [-1.023, 4.036, 14.302], [-8.464, 2.372, 14.302], [-4.265, 1.054, 13.93], [0.097, 0.294, 14.341], [-7.113, -2.331, 14.317], [-6.968, 9.424, 14.325], [-9.746, 6.331, 14.118], [-10.976, 1.399, 13.233], [-4.862, 7.74, 13.229], [-9.754, -2.804, 13.228], [-8.005, 4.645, 13.096], [-3.666, 3.51, 13.249], [-8.424, -7.0, 13.098], [-6.69, 0.344, 13.25], [-2.434, -0.69, 13.248], [-5.5, -3.978, 13.098], [-10.356, 3.869, 12.343], [-4.264, 10.2, 12.343], [-9.138, -0.352, 12.343], [-7.31, 7.034, 12.343], [-3.046, 5.979, 12.343], [-7.92, -4.572, 12.343], [-6.092, 2.814, 12.343], [-1.828, 1.759, 12.343], [-4.874, -1.407, 12.343], [-6.092, -6.331, 11.444], [-9.138, -9.496, 11.444], [-8.529, 2.11, 11.444], [-3.046, -3.166, 11.444], [-2.437, 8.441, 11.444], [-7.31, -2.11, 11.444], [-5.483, 5.276, 11.444], [-1.218, 4.221, 11.444], [-4.264, 1.055, 11.444], [-5.483, -3.869, 10.446], [-8.529, -7.034, 10.446], [-7.92, 4.572, 10.446], [-2.437, -0.703, 10.446], [-10.966, 1.407, 10.446], [-6.701, 0.352, 10.446], [-4.874, 7.738, 10.446], [-9.747, -2.814, 10.446], [-3.655, 3.517, 10.446], [-4.874, -1.407, 9.57], [-7.92, -4.572, 9.57], [-7.31, 7.034, 9.57], [-1.828, 1.759, 9.57], [-10.356, 3.869, 9.57], [-6.092, 2.814, 9.57], [-4.264, 10.2, 9.57], [-9.138, -0.352, 9.57], [-3.046, 5.979, 9.57], [-4.264, 1.055, 8.53], [-7.31, -2.11, 8.53], [-3.046, -3.166, 8.53], [-1.218, 4.221, 8.53], [-6.092, -6.331, 8.53], [-5.483, 5.276, 8.53], [0.0, 0.0, 8.53], [-8.529, 2.11, 8.53], [-2.437, 8.441, 8.53], [-3.655, 3.517, 7.804], [-6.701, 0.352, 7.804], [-2.437, -0.703, 7.804], [-9.747, -2.814, 7.804], [-5.483, -3.869, 7.804], [-4.874, 7.738, 7.804], [-8.529, -7.034, 7.804], [-7.92, 4.572, 7.804], [-10.966, 1.407, 7.804], [-3.046, 5.979, 7.071], [-6.092, 2.814, 7.071], [-1.828, 1.759, 7.071], [-9.138, -0.352, 7.071], [-4.874, -1.407, 7.071], [-4.264, 10.2, 7.071], [-7.92, -4.572, 7.071], [-7.31, 7.034, 7.071], [-10.356, 3.869, 7.071]]}}, {"contact_thickness": "10 planes", "contact_strains": [-0.0119, -0.0119], "area_A2": 150.42, "weight": 0.5, "values": {"electron_barrier_eV": 0.997, "hole_barrier_eV": 1.467, "work_function_of_slab_underside_eV": 4.167, "vacuum_level_change_on_adding_sheet_eV": 1.834, "rigid_work_of_separation_J_per_m2": 8.101, "spacing_between_outer_planes_A": 0.945}, "largest_force_eV_per_A": 0.014, "structure_from_learned_potential": {"cell_A": [[-3.655, 12.662, 0.0], [-9.138, -9.496, 0.0], [0.0, 0.0, 28.162]], "symbols": ["Sn", "S", "S", "Sn", "S", "S", "Sn", "S", "S", "Sn", "S", "S", "Sn", "S", "S", "Sn", "S", "S", "Sn", "S", "S", "Sn", "S", "S", "Sn", "S", "S", "Sn", "S", "S", "Sn", "S", "S", "Sn", "S", "S", "Sn", "S", "S", "Mo", "Mo", "Mo", "Mo", "Mo", "Mo", "Mo", "Mo", "Mo", "Mo", "Mo", "Mo", "Mo", "Mo", "Mo", "Mo", "Mo", "Mo", "Mo", "Mo", "Mo", "Mo", "Mo", "Mo", "Mo", "Mo", "Mo", "Mo", "Mo", "Mo", "Mo", "Mo", "Mo", "Mo", "Mo", "Mo", "Mo", "Mo", "Mo", "Mo", "Mo", "Mo", "Mo", "Mo", "Mo", "Mo", "Mo", "Mo", "Mo", "Mo", "Mo", "Mo", "Mo", "Mo", "Mo", "Mo", "Mo", "Mo", "Mo", "Mo", "Mo", "Mo", "Mo", "Mo", "Mo", "Mo", "Mo", "Mo", "Mo", "Mo", "Mo", "Mo", "Mo", "Mo", "Mo", "Mo", "Mo", "Mo", "Mo", "Mo", "Mo", "Mo", "Mo", "Mo", "Mo", "Mo", "Mo", "Mo", "Mo", "Mo"], "positions_A": [[-11.542, 1.152, 19.064], [-11.553, 2.999, 21.068], [-10.658, 2.63, 15.995], [-13.371, 4.08, 19.672], [-13.424, 6.258, 21.047], [-11.969, 5.663, 16.273], [-15.19, 7.088, 19.379], [-15.211, 9.444, 20.397], [-12.447, 8.933, 15.931], [-9.813, 4.172, 19.618], [-9.714, 6.234, 21.162], [-8.072, 4.727, 16.28], [-11.521, 7.347, 19.717], [-11.631, 9.461, 21.136], [-9.181, 8.583, 16.274], [-13.198, 10.373, 19.127], [-13.42, 12.575, 20.431], [-12.054, 12.502, 15.667], [-7.927, 7.247, 19.61], [-7.863, 9.411, 20.991], [-6.073, 7.39, 16.005], [-9.805, 10.475, 19.688], [-9.798, 12.622, 21.095], [-8.447, 11.498, 15.675], [-11.374, 13.687, 19.355], [-11.548, 15.726, 20.903], [-9.562, 15.315, 15.672], [-4.355, 7.207, 18.975], [-4.23, 9.373, 20.343], [-2.355, 8.403, 17.203], [-6.263, 10.58, 19.355], [-6.072, 12.487, 21.088], [-4.784, 10.728, 15.667], [-7.9, 13.61, 19.679], [-7.851, 15.785, 21.04], [-5.73, 14.368, 15.672], [-9.661, 16.819, 19.54], [-9.649, 18.936, 20.94], [-6.883, 17.924, 15.666], [-2.436, 8.443, 14.963], [-5.734, 5.181, 15.087], [-1.045, 4.003, 15.087], [-8.44, 2.367, 15.095], [-4.267, 1.058, 14.836], [0.046, 0.264, 15.088], [-7.082, -2.266, 15.077], [-6.963, 9.44, 15.094], [-9.748, 6.328, 15.002], [-10.99, 1.33, 14.075], [-4.792, 7.762, 14.077], [-9.82, -2.744, 14.069], [-7.999, 4.646, 13.955], [-3.657, 3.522, 14.098], [-8.427, -7.007, 13.951], [-6.7, 0.359, 14.088], [-2.436, -0.707, 14.101], [-5.502, -3.976, 13.952], [-10.356, 3.869, 13.243], [-4.264, 10.2, 13.243], [-9.138, -0.352, 13.243], [-7.31, 7.034, 13.243], [-3.046, 5.979, 13.243], [-7.92, -4.572, 13.243], [-6.092, 2.814, 13.243], [-1.828, 1.759, 13.243], [-4.874, -1.407, 13.243], [-6.092, -6.331, 12.308], [-9.138, -9.496, 12.308], [-8.529, 2.11, 12.308], [-3.046, -3.166, 12.308], [-2.437, 8.441, 12.308], [-7.31, -2.11, 12.308], [-5.483, 5.276, 12.308], [-1.218, 4.221, 12.308], [-4.264, 1.055, 12.308], [-5.483, -3.869, 11.324], [-8.529, -7.034, 11.324], [-7.92, 4.572, 11.324], [-2.437, -0.703, 11.324], [-10.966, 1.407, 11.324], [-6.701, 0.352, 11.324], [-4.874, 7.738, 11.324], [-9.747, -2.814, 11.324], [-3.655, 3.517, 11.324], [-4.874, -1.407, 10.423], [-7.92, -4.572, 10.423], [-7.31, 7.034, 10.423], [-1.828, 1.759, 10.423], [-10.356, 3.869, 10.423], [-6.092, 2.814, 10.423], [-4.264, 10.2, 10.423], [-9.138, -0.352, 10.423], [-3.046, 5.979, 10.423], [-4.264, 1.055, 9.486], [-7.31, -2.11, 9.486], [-3.046, -3.166, 9.486], [-1.218, 4.221, 9.486], [-6.092, -6.331, 9.486], [-5.483, 5.276, 9.486], [0.0, 0.0, 9.486], [-8.529, 2.11, 9.486], [-2.437, 8.441, 9.486], [-3.655, 3.517, 8.49], [-6.701, 0.352, 8.49], [-2.437, -0.703, 8.49], [-9.747, -2.814, 8.49], [-5.483, -3.869, 8.49], [-4.874, 7.738, 8.49], [-8.529, -7.034, 8.49], [-7.92, 4.572, 8.49], [-10.966, 1.407, 8.49], [-3.046, 5.979, 7.723], [-6.092, 2.814, 7.723], [-1.828, 1.759, 7.723], [-9.138, -0.352, 7.723], [-4.874, -1.407, 7.723], [-4.264, 10.2, 7.723], [-7.92, -4.572, 7.723], [-7.31, 7.034, 7.723], [-10.356, 3.869, 7.723], [-2.437, 8.441, 7.0], [-5.483, 5.276, 7.0], [-1.218, 4.221, 7.0], [-8.529, 2.11, 7.0], [-4.264, 1.055, 7.0], [0.0, 0.0, 7.0], [-7.31, -2.11, 7.0], [-3.046, -3.166, 7.0], [-6.092, -6.331, 7.0]]}, "structure_after_dft": {"cell_A": [[-3.655, 12.662, 0.0], [-9.138, -9.496, 0.0], [0.0, 0.0, 28.162]], "symbols": ["Sn", "S", "S", "Sn", "S", "S", "Sn", "S", "S", "Sn", "S", "S", "Sn", "S", "S", "Sn", "S", "S", "Sn", "S", "S", "Sn", "S", "S", "Sn", "S", "S", "Sn", "S", "S", "Sn", "S", "S", "Sn", "S", "S", "Sn", "S", "S", "Mo", "Mo", "Mo", "Mo", "Mo", "Mo", "Mo", "Mo", "Mo", "Mo", "Mo", "Mo", "Mo", "Mo", "Mo", "Mo", "Mo", "Mo", "Mo", "Mo", "Mo", "Mo", "Mo", "Mo", "Mo", "Mo", "Mo", "Mo", "Mo", "Mo", "Mo", "Mo", "Mo", "Mo", "Mo", "Mo", "Mo", "Mo", "Mo", "Mo", "Mo", "Mo", "Mo", "Mo", "Mo", "Mo", "Mo", "Mo", "Mo", "Mo", "Mo", "Mo", "Mo", "Mo", "Mo", "Mo", "Mo", "Mo", "Mo", "Mo", "Mo", "Mo", "Mo", "Mo", "Mo", "Mo", "Mo", "Mo", "Mo", "Mo", "Mo", "Mo", "Mo", "Mo", "Mo", "Mo", "Mo", "Mo", "Mo", "Mo", "Mo", "Mo", "Mo", "Mo", "Mo", "Mo", "Mo", "Mo", "Mo", "Mo"], "positions_A": [[-11.612, 1.157, 19.053], [-11.616, 3.069, 20.924], [-10.662, 2.6, 16.083], [-13.324, 4.078, 19.32], [-13.401, 6.257, 20.701], [-12.006, 5.682, 16.301], [-15.13, 7.224, 19.085], [-15.162, 9.438, 20.382], [-12.496, 8.968, 16.058], [-9.837, 4.222, 19.491], [-9.735, 6.279, 21.029], [-8.06, 4.694, 16.302], [-11.45, 7.397, 19.472], [-11.579, 9.506, 20.92], [-9.17, 8.609, 16.301], [-13.227, 10.471, 19.054], [-13.422, 12.649, 20.399], [-12.126, 12.485, 15.677], [-7.906, 7.212, 19.48], [-7.91, 9.46, 20.73], [-6.065, 7.397, 16.075], [-9.829, 10.494, 19.348], [-9.76, 12.696, 20.665], [-8.493, 11.505, 15.69], [-11.511, 13.792, 19.123], [-11.543, 15.77, 20.745], [-9.551, 15.317, 15.689], [-4.357, 7.199, 19.047], [-4.277, 9.392, 20.377], [-2.424, 8.406, 17.196], [-6.222, 10.466, 19.095], [-6.134, 12.535, 20.629], [-4.744, 10.684, 15.672], [-7.915, 13.659, 19.157], [-7.813, 15.758, 20.634], [-5.717, 14.322, 15.689], [-9.704, 16.914, 19.338], [-9.669, 18.919, 20.917], [-6.879, 17.972, 15.676], [-2.437, 8.44, 14.948], [-5.714, 5.194, 15.155], [-1.068, 4.04, 15.166], [-8.456, 2.329, 15.165], [-4.264, 1.054, 14.846], [0.049, 0.241, 15.163], [-7.124, -2.266, 15.148], [-6.931, 9.451, 15.175], [-9.747, 6.331, 15.01], [-10.973, 1.37, 14.11], [-4.837, 7.75, 14.108], [-9.78, -2.786, 14.11], [-8.007, 4.651, 13.986], [-3.661, 3.527, 14.14], [-8.416, -7.002, 13.985], [-6.708, 0.343, 14.143], [-2.424, -0.705, 14.142], [-5.504, -3.985, 13.985], [-10.356, 3.869, 13.267], [-4.264, 10.2, 13.267], [-9.138, -0.352, 13.267], [-7.31, 7.034, 13.267], [-3.046, 5.979, 13.267], [-7.92, -4.572, 13.267], [-6.092, 2.814, 13.267], [-1.828, 1.759, 13.267], [-4.874, -1.407, 13.267], [-6.092, -6.331, 12.34], [-9.138, -9.496, 12.34], [-8.529, 2.11, 12.34], [-3.046, -3.166, 12.34], [-2.437, 8.441, 12.34], [-7.31, -2.11, 12.34], [-5.483, 5.276, 12.34], [-1.218, 4.221, 12.34], [-4.264, 1.055, 12.34], [-5.483, -3.869, 11.401], [-8.529, -7.034, 11.401], [-7.92, 4.572, 11.401], [-2.437, -0.703, 11.401], [-10.966, 1.407, 11.401], [-6.701, 0.352, 11.401], [-4.874, 7.738, 11.401], [-9.747, -2.814, 11.401], [-3.655, 3.517, 11.401], [-4.874, -1.407, 10.454], [-7.92, -4.572, 10.454], [-7.31, 7.034, 10.454], [-1.828, 1.759, 10.454], [-10.356, 3.869, 10.454], [-6.092, 2.814, 10.454], [-4.264, 10.2, 10.454], [-9.138, -0.352, 10.454], [-3.046, 5.979, 10.454], [-4.264, 1.055, 9.565], [-7.31, -2.11, 9.565], [-3.046, -3.166, 9.565], [-1.218, 4.221, 9.565], [-6.092, -6.331, 9.565], [-5.483, 5.276, 9.565], [0.0, 0.0, 9.565], [-8.529, 2.11, 9.565], [-2.437, 8.441, 9.565], [-3.655, 3.517, 8.543], [-6.701, 0.352, 8.543], [-2.437, -0.703, 8.543], [-9.747, -2.814, 8.543], [-5.483, -3.869, 8.543], [-4.874, 7.738, 8.543], [-8.529, -7.034, 8.543], [-7.92, 4.572, 8.543], [-10.966, 1.407, 8.543], [-3.046, 5.979, 7.8], [-6.092, 2.814, 7.8], [-1.828, 1.759, 7.8], [-9.138, -0.352, 7.8], [-4.874, -1.407, 7.8], [-4.264, 10.2, 7.8], [-7.92, -4.572, 7.8], [-7.31, 7.034, 7.8], [-10.356, 3.869, 7.8], [-2.437, 8.441, 7.08], [-5.483, 5.276, 7.08], [-1.218, 4.221, 7.08], [-8.529, 2.11, 7.08], [-4.264, 1.055, 7.08], [0.0, 0.0, 7.08], [-7.31, -2.11, 7.08], [-3.046, -3.166, 7.08], [-6.092, -6.331, 7.08]]}}], "notes_on_the_results": {"notes": ["in the first cell, the atoms of the sheet's lowest plane lie from 0.50 to 2.07 Å over the contact's top plane, and the barriers are means over places that differ by up to 0.22 eV", "in the second cell, the atoms of the sheet's lowest plane lie from 0.59 to 2.11 Å over the contact's top plane, and the barriers are means over places that differ by up to 0.17 eV", "a bond in the sheet has changed by over 10%, so the barriers only say where the free sheet's edges would lie"]}, "run_times": ["starting structure from the learned potential PET-MAD, 2 runs (120 to 129 atoms): 167 to 180 s each on 16 vCPUs (AMD EPYC).", "r²SCAN+rVV10 relaxation in our DFT code, 2 runs (120 to 129 atoms): 800 to 2,169 s each on 60 vCPUs (AMD EPYC, Intel Xeon).", "r²SCAN+rVV10 single point in our DFT code, 2 runs (120 to 129 atoms): 201 to 346 s each on 60 vCPUs (Intel Xeon).", "r²SCAN+rVV10 single points on the whole and its two parts in our DFT code, 2 runs (120 to 129 atoms): 198 to 246 s each on 60 vCPUs (AMD EPYC)."]}